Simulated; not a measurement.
{"formula": "NiV2S4", "space_group": "C2/m", "property": "vacancy", "of": {"defect": "V vacancy", "ends_as": "Ni on V's site, 4.4 Å from a vacancy of Ni", "charge": 0}, "method": {"name": "r²SCAN supercell, relaxed in a fixed cell", "program": "dft", "known_error": "In 25 pure metals the vacancy's energy was 0.3 eV from the measured one on average and up to 1.1 eV off; no alloy or metallic compound was checked, and of magnetic compounds only two oxides, whose O vacancies were 0.3 and 0.9 eV too high."}, "notes": ["It is in a ferrimagnetic supercell of 63 atoms that repeats every 10.3 Å.", "In the compound the chemical potential of V is at most its element's, and wherever it is lower, the vacancy costs less by as much.", "The remaining notes are on the crystal's structure and ground state.", "Without a U, r²SCAN can turn an insulating sulfide or selenide with moments into a metal, as r²SCAN did GaV₄S₈ in our tests, though most such metals had no gap in HSE06 either.", "r²SCAN can give a metal moments that are too large, or that the real one lacks, and can choose the wrong order."], "structure": {"cell": {"a": 12.39, "b": 3.44, "c": 5.863, "beta": 115.76}, "sites": [["Ni", "2a", 0, 0, 0], ["V", "4i", 0.2623, 0, 0.2965], ["S", "4i", 0.1158, 0, 0.4477], ["S", "4i", 0.3655, 0, 0.0216]], "relaxed_in": "r²SCAN", "starting_structure": "a calculated one from the Materials Project"}, "values": {"formation_energy_with_its_atom_put_in_its_element_eV": 3.13, "the_same_with_no_atom_moved_eV": 4.23, "element_as": "bcc V (space group Im-3m)", "change_of_net_moment_muB": -1.0}, "ground_state": {"method": "r²SCAN", "program": "dft", "energy_above_hull_meV_per_atom": 10, "magnetic_order": "ferrimagnetic"}, "notes_on_the_results": {"notes": ["Relaxing moves the nearest atoms: 6 S by 0.01 Å inwards on average. One Ni atom moves into the empty site and leaves its own, so the defect is an antisite, 4.4 Å from a vacancy of Ni. The distances that shorten by 0.4 Å or more, to under 3.6 Å, are 1 Ni–S from 5.33 to 2.37 Å, 1 Ni–S from 4.07 to 2.38 Å, 1 Ni–S from 6.59 to 2.41 Å, 1 Ni–S from 5.64 to 2.46 Å, 1 Ni–S from 4.48 to 2.48 Å, 1 Ni–V from 7.15 to 3.10 Å and 4 more, which may include new bonds.", "A learned potential (PET-OMat) gave DFT its first guess, and found no other low minimum by pushing the atoms around this vacancy. The potential also relaxed nearby atoms of other elements into the empty site. Only its lowest result was a further starting structure for DFT, with one Ni moved in from 4.4 Å away, though the nearest Ni lies at 2.9 Å. That led to the lowest form. No run began with a new bond between the anions around the site that the Ni left, which might lower the form with the moved Ni. A form with the site still empty could persist behind a barrier, which wasn't calculated. Such a search can miss a still lower form. Also relaxed: the same site from its first guess, 0.57 eV higher (its largest move is Ni's 0.23 Å)."]}, "run_times": {"this_property": ["The learned potential PET-OMat, relaxations of a supercell with a vacancy (62 atoms, 1 defect position): 31 s on 16 vCPUs (Intel Xeon).", "r²SCAN relaxation in a fixed cell (62 atoms, 16 k-points, spin-polarised, 5 steps): 72 s on 16 vCPUs (AMD EPYC).", "r²SCAN single point, 3 runs (spin-polarised): from 23 s (7 atoms, 1,296 k-points) to 4.8 min (62 atoms, 144 k-points) on 16 vCPUs (AMD EPYC), summing to 6.1 min.", "r²SCAN single point (7 atoms, 144 k-points, spin-polarised): 14 s on 4 vCPUs (AMD EPYC).", "r²SCAN relaxation in a fixed cell, 3 runs (16 k-points, spin-polarised): from 3.2 min to 6.1 min (both of those: 62 atoms, 7 steps) on 16 vCPUs (Intel Xeon), summing to 13 min.", "r²SCAN single point, 2 runs (62 atoms, 16 k-points, spin-polarised): 6.6 to 11 min each on 4 vCPUs (Intel Xeon).", "r²SCAN single point (62 atoms, 144 k-points, spin-polarised): 6.5 min on 32 vCPUs (Intel Xeon).", "Together these used 10 vCPU-hours.", "Its runs, timed or not, include those on the perfect crystal, but not any shared ones behind its element's energy.", "Besides those, the learned potential PET-OMat, relaxations with an atom of another element moved into the empty site: 6 min on 16 vCPUs (AMD EPYC), for 64 vacancies at once."]}}